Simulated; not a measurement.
{"formula": "VCrIrPt", "space_group": "Pmmm", "property": "electric field gradients and quadrupole couplings", "method": {"name": "r²SCAN", "program": "dft", "known_error": "These runs use the DFT code's usual PAW data, as the ground state did."}, "notes": ["The gradients are for atoms at rest. Vzz is the tensor's principal value of largest size. A coupling is the size of eQVzz/h, for the isotope's tabulated quadrupole moment Q (Stone, IAEA, INDC(NDS)-0833, 2021).", "Spin–orbit coupling is left out, which can move the gradients at and beside Ir and Pt. In our tests it moved some heavy elements' by next to nothing, and Bi's in Bi₂Se₃ by over half.", "We haven't compared a gradient at Pt with measurement, so the known error doesn't cover it.", "The gradients are those of the magnetic state, whose order, uneven filling of the orbitals or slight distortion can give a site a gradient or an asymmetry that the structure's symmetry forbids. Where it makes a site's atoms differ, the largest is given. An NQR line leaves out the hyperfine field of that order, which would split it.", "The remaining notes are on the crystal's structure and ground state.", "r²SCAN puts the magnetic metals Cr, Fe and Co too low in energy beside many of their compounds, so one that has been made can seem unstable, most of all where that element is among its competing phases.", "r²SCAN can give a metal moments that are too large, or that the real one lacks, and can choose the wrong order."], "caution": "Some of these results are doubtful; see the notes after them.", "structure": {"cell": {"a": 3.733, "b": 3.829, "c": 3.896}, "sites": [["V", "1a", 0, 0, 0], ["Cr", "1g", 0, 0.5, 0.5], ["Ir", "1f", 0.5, 0.5, 0], ["Pt", "1d", 0.5, 0, 0.5]], "relaxed_in": "r²SCAN", "starting_structure": "a calculated one from the Alexandria database"}, "values": {"sites": {"V": {"Vzz_1e21_V_per_m2": 2.71, "asymmetry": 0.3, "isotope": "51V", "quadrupole_coupling_size_MHz": 3.41, "highest_NQR_line_MHz": 0.724}, "Cr": {"Vzz_1e21_V_per_m2": -0.58, "asymmetry": 0.93, "isotope": "53Cr", "quadrupole_coupling_size_MHz": 2.09, "highest_NQR_line_MHz": 1.19}, "Ir": {"Vzz_1e21_V_per_m2": 5.98, "asymmetry": 0.95, "Vzz_axis": "along a", "isotope": "191Ir", "quadrupole_coupling_size_MHz": 118, "highest_NQR_line_MHz": 67.2}, "Pt": {"Vzz_1e21_V_per_m2": 7.1, "asymmetry": 0.22}}}, "ground_state": {"method": "r²SCAN", "program": "dft", "energy_above_hull_meV_per_atom": 75, "magnetic_order": "ferrimagnetic"}, "notes_on_the_results": {"notes": ["By Löwdin's projections in the DFT code, Ir's d orbitals hold 7.99 electrons, and dxy + dx²−y² − (dxz + dyz)/2 − dz² is −0.04, with z along the axis of Vzz. These counts move charge from anions to cations, so they compare only between sites with like neighbours, and to about 0.03 electron. A positive imbalance makes Vzz more positive, but uneven p orbitals, which aren't counted, often outweigh it.", "The gradient at Pt is what is left of large parts that cancel.", "The gradient at Ir is less sure than the known error says.", "At V, Cr and Pt, a coarser mesh of k-points may change the gradient by up to a quarter, or by 0.04 × 10²¹ V/m² where it is small.", "Where the asymmetry is near 1, Vzz's sign and axis say little."]}, "run_times": {"this_property": ["r²SCAN single point with electric field gradients (4 atoms, 17,640 k-points, spin-polarised): 90 s on 16 vCPUs (Intel Xeon).", "r²SCAN single point with electric field gradients on a coarser k-mesh as a check (4 atoms, 6,750 k-points, spin-polarised): 56 s on 16 vCPUs (Intel Xeon).", "r²SCAN single point (4 atoms, 3,744 k-points, spin-polarised): 43 s on 16 vCPUs (AMD EPYC).", "Together these used 50 vCPU-minutes."]}}